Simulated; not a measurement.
{"formula": "Fe3Sn2", "space_group": "R-3m", "property": "Bader charges", "method": {"name": "r²SCAN, with Bader's analysis of the density", "program": "our DFT code", "known_error": "In our tests on over 100 crystals, our DFT code's and VASP's mean charges of an element differed by 0.01 e in the median, and by about 0.3 e at most, in perchlorates, where our DFT code's match a calculation with all the electrons."}, "notes": ["A Bader charge is not an oxidation state: in a salt it's usually smaller, and in an alloy it also counts how the atoms share the space.", "Our own script averages the atoms' charges, and gives any maximum of the density on a bond between two like atoms of a non-metal or metalloid to those atoms.", "Electrons between the atoms, as in an electride, count as an atom's unless the density has a maximum there.", "The values leave out spin–orbit coupling.", "The remaining notes are on the crystal's structure and ground state.", "r²SCAN puts the magnetic metals Cr, Fe and Co too low in energy beside many of their compounds, so one that has been made can seem unstable, most of all where that element is among its competing phases. r²SCAN puts grey tin, the reference for Sn, about 0.1 eV per atom too far below white tin, the metal (against the real difference in Mehl et al., arXiv:2010.07168). So a metal's formation energy can be about 0.1 eV too high for each Sn atom, as our fit to measured intermetallics also finds, with a wide scatter. That changes its energy above the hull only where elemental Sn is a competing phase.", "r²SCAN can give a metal moments that are too large, or that the real one lacks, and can choose the wrong order."], "caution": "The crystal's structure or ground state is in some doubt; see the notes after the results.", "values": {"mean_charges_e": {"Fe": 0.02, "Sn": -0.03}, "mean_basin_volumes_Å3": {"Fe": 12.7, "Sn": 21.9}}, "structure": {"cell": {"a": 5.326, "c": 20.006}, "sites": [["Fe", "18h", 0.1598, 0.8402, 0.4469], ["Sn", "6c", 0, 0, 0.1043], ["Sn", "6c", 0, 0, 0.3303]], "relaxed_in": "r²SCAN", "starting_structure": "a calculated one from the Materials Project"}, "ground_state": {"method": "r²SCAN", "program": "our DFT code", "energy_above_hull_meV_per_atom": 70, "magnetic_order": "ferromagnetic"}, "notes_on_the_results": {"notes": ["The remaining notes are on the crystal's structure and ground state.", "Learned potentials relaxed some other structures of this formula and put them higher, and DFT didn't calculate them, so one may still be lower."]}, "run_times": {"this_property": ["Our DFT code, r²SCAN single point with Bader charges (10 atoms, 784 k-points, spin-polarised): 26 s on 16 vCPUs (AMD EPYC)."]}}